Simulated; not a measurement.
{"material": "amorphous TiO₂", "defect": "Y in place of Ti", "method": "These results are calculated by density functional theory, in the hybrid HSE06 unless a key names another functional. The film is modelled by 6 periodic cells, with no surface, which were chosen from 8 for a low energy and a wide gap. First the learned potential PET-MAD-S 1.6 quenched them from the melt at about 50 K/ps, with springs to keep hot anions from pairing. r²SCAN then aged each by keeping whichever of over 100 local disturbances lowered it, and r²SCAN+rVV10 relaxed it to zero stress. Plain r²SCAN then relaxed its atoms once more. Each site is a random Ti atom of a cell. The film only relaxes about the defect, and isn't melted or annealed with it, so an impurity that was there during growth may be bonded otherwise. Our plane-wave PAW DFT code relaxed each charge at fixed volume and spin, first in r²SCAN (500 eV) from distorted starts and from the neighbouring charges' structures, and then in HSE06 (450 eV) from the best of those, at Γ. Spin–orbit coupling and zero-point motion are left out. Charged cells have Kumagai and Oba's correction, and vertical levels that of Gake et al., both in our own code, with the film's dielectric constants from perturbation theory in r²SCAN, at Γ in one to three of its cells.", "known_error": "In our tests, mostly on vacancies, H and main-group guests in oxides and nitrides, a site's thermodynamic level in HSE06 moved by 0.05 eV in VASP at the same structures (root mean square), by 0.2 in a cell four times as large, and by 0.2 with 60% more starts, which moved a mean of six sites by 0.1. Most hardly moved, and a few by 1 eV or more. Those starts moved HSE06's vertical levels by 0.4 eV, and formation energies in both HSE06 and r²SCAN by 0.2, apart from two sites in Si₃N₄. Where we compared them, HSE06's gaps of such cells lay from about 1.5 eV under measured ones (SiO₂ and AlN) to about 1 over (Nb₂O₅), so whether a level near an edge is in a real film's gap isn't settled.", "check_against_measurements": "In HSE06, eleven vertical levels in amorphous oxides were 0.9 eV from measured absorption, photoemission and detrapping energies (root mean square), which misses our bar of 0.6, though an absorption also has the attraction that these leave out. The error in a change was 1.2 eV, against 2.1 for predicting none. HSE06's thermodynamic levels in two silicate glasses failed against redox potentials in melts: under 80% of pairs were in order, and changes were worse than predicting none. A melt compensates each charge and these cells don't, and the errors follow the defect's charge, by about 1 eV for each unit.", "definitions": "A level is the Fermi level at which two relaxed charges are equal in energy, whatever barrier lies between them. A vertical level keeps the atoms of its first charge, and has no attraction between electron and hole. Each method's edges are its own highest filled and lowest empty levels of the same cell with nothing added. They can be tail states, and they and the film's own traps can lie on the miscoordinated atoms that a fast quench leaves. U is the level at which a charge gains an electron less that at which it loses one. It is given only at sites where every carrier is on or beside the defect, and the spin on the Y changes in both steps with no bond between anions made or broken, so its mean needn't be the difference of the mean levels. A carrier counts as spread if under about half of it lies in a sphere of 15 atoms' volume. So small a cell can't hold a shallow, hydrogen-like state. A state with no unpaired electron is spin-restricted. Each method has its own state of each charge, which is the lowest that it found, except that one with a spread carrier has to be 0.7 eV lower to count, and one with a carrier trapped elsewhere 0.5 eV. Charges that weren't tried can be lower, as the film itself can trap further carriers. A bond is any contact within 0.45 Å of the covalent radii's sum that no third atom bridges at over 80°. Formation energies have the Fermi level at the method's own valence edge, and exchange atoms with hcp Y and ω-Ti. They leave out what the glass itself gained, where undoing the defect shows a gain. If the Y held all the change, its formal valence would be the charge plus 4.", "charges_tried": ["0", "−1"], "sites": 6, "levels": [{"charges": "0/−1", "above_valence_edge_in_hse06_ev": {"mean": 1.23, "standard_deviation": 0.09, "sites": 6}, "below_conduction_edge_in_hse06_ev": {"mean": 3.01, "standard_deviation": 0.07, "sites": 6}, "above_valence_edge_by_site_in_hse06_ev": [1.27, 1.28, 1.23, 1.17, 1.34, 1.1], "above_valence_edge_where_all_carriers_are_on_or_beside_the_defect_in_hse06_ev": {"mean": 1.19, "standard_deviation": 0.08, "sites": 4}, "above_valence_edge_in_r2scan_ev": {"mean": 0.45, "standard_deviation": 0.16, "sites": 6}, "notes_on_hse06": ["At 4 of the 6 sites the spin changes on the atoms beside the Y, and hardly on the Y itself.", "At 2 of the 6 sites a carrier lies mainly on the film's atoms beyond the defect's first neighbours at charge 0, in a trap that the film has anyway or that the defect made."]}], "vertical_levels": [{"from_charge": "0", "to_charge": "−1", "above_valence_edge_in_hse06_ev": {"mean": 2.8, "standard_deviation": 0.18, "sites": 4}, "below_conduction_edge_in_hse06_ev": {"mean": 1.44, "standard_deviation": 0.15, "sites": 4}, "above_valence_edge_by_site_in_hse06_ev": [null, 2.9, 2.98, 2.75, null, 2.56], "notes_on_hse06": ["At 2 of the 6 sites there is no value, as a carrier lay away from the defect, the orbital nearest the gap wasn't the defect's, the changed state wasn't found on it, or a calculation failed. The mean leaves such sites out."]}], "states_in_hse06": [{"charge": "0", "sites_by_where_its_carriers_lie": {"on or beside the defect": 4, "some trapped elsewhere in the film": 2}, "sites_where_it_is_the_lowest_of_the_charges_tried_somewhere_in_the_gap": 6, "sites_by_unpaired_electrons": {"1": 6}, "sites_by_element_with_most_spin": {"O": 6}, "the_guests_spin_and_bonds_are_of": "the 4 of these sites with no carrier elsewhere", "spin_on_the_added_Y_where_the_state_has_unpaired_electrons": {"mean": 0.0, "standard_deviation": 0.0, "sites": 4}, "bonds_of_the_added_Y": {"O": {"mean_number": 6.8, "mean_length_angstrom": 2.3}}, "formation_energy_in_r2scan_ev": {"mean": 1.2, "standard_deviation": 0.35, "sites": 6}}, {"charge": "−1", "sites_where_it_is_the_lowest_of_the_charges_tried_somewhere_in_the_gap": 6, "sites_by_unpaired_electrons": {"0": 6}, "bonds_of_the_added_Y": {"O": {"mean_number": 6.7, "mean_length_angstrom": 2.28}}, "formation_energy_in_r2scan_ev": {"mean": 1.65, "standard_deviation": 0.33, "sites": 6}}], "film": {"cells": 6, "atoms_in_a_cell": {"O": 72, "Ti": 36}, "atoms_of_all_its_cells_by_number_of_bonds_in_r2scan": {"O": {"2": 92, "3": 292, "4": 48}, "Ti": {"4": 3, "5": 57, "6": 137, "7": 19}}, "density_in_r2scan_rvv10_g_per_cm3": 3.85, "static_dielectric_constant_in_r2scan": 33.0, "electronic_dielectric_constant_in_r2scan": 5.6, "gap_in_hse06_ev": 4.24, "gap_in_r2scan_ev": 2.98, "cells_found_to_trap_one_hole_stably_with_nothing_added_in_hse06": "6 of 6", "level_of_that_hole_above_valence_edge_in_hse06_ev": {"mean": 1.12, "standard_deviation": 0.08, "sites": 6}, "cells_found_to_trap_one_electron_stably_with_nothing_added_in_hse06": "6 of 6", "level_of_that_electron_above_valence_edge_in_hse06_ev": {"mean": 3.54, "standard_deviation": 0.08, "sites": 6}}, "run_times": ["a batch of r²SCAN relaxations in our DFT code, 59 runs (108 atoms): 12 to 464 s each on 16 vCPUs (AMD EPYC).", "a batch of HSE06 relaxations in our DFT code, 29 runs (108 atoms): 41 to 1,063 s each on 16 vCPUs (AMD EPYC).", "a batch of HSE06 single points in our DFT code, 4 runs (108 atoms): 37 to 41 s each on 16 vCPUs (AMD EPYC)."]}